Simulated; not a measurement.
{"material": "amorphous SiO₂/largely crystalline HfO₂ with an oxide layer of 50% Dy and 50% Hg", "family": "dipole layers between amorphous silica and largely crystalline hafnia", "design": {"dopant": "Hg", "codopant": "Dy", "share": 50}, "added_cations_1e14_per_cm2": {"Dy": 3.63, "Hg": 3.63}, "method": "Learned potentials made this structure. NEP89 quenched the two films, and PET-MAD relaxed them, and then, with every mass set to 25 u, melted the middle of the stack at 5000 K, held it at 3200 K for 4.5 ps, cooled it to 1400 K in 9 ps and then to 100 K, and relaxed it. r²SCAN in our DFT code at 500 eV (PAW, Γ point, dipole correction) then relaxed it for up to 12 steps, towards 0.12 eV/Å. Atoms tagged 0 stayed where the potentials put them, and those tagged 2 moved as one body. The undoped stacks' and crystalline oxides' values were calculated beforehand in our DFT code, with the same PAW files. A threshold shift is the vacuum step of a blank, which is the same stack with a layer of HfO₂, less this stack's. The learned potential is poor for open 4f shells, so it melted Y in place of Dy, and only the DFT relaxation tells the two apart. There Dy is trivalent, with its 4f electrons held in the core, so their levels are left out of the gap.", "check_against_measurements": "This method missed its check: for six elements, differences between mean shifts were 0.32 V off, where 0.25 was allowed and predicting no change gives 0.44. That supports a large change's direction, and not its size. The other quantities are unchecked. Measured with Dy alone, in other stacks: about −0.25 V from a 1 nm cap, of which an unknown share reached the interface (Van Elshocht et al., Journal of Vacuum Science and Technology B 27, 209, 2009). No measured shift was compared for Hg.", "limits": "There is no silicon channel, gate metal or fixed charge, and the layer was put at the interface by hand. The potentials have no explicit long-range electrostatics. PET-MAD's energies favour large dipoles more than r²SCAN's do, so it probably exaggerates differences between layers. The slab's free faces can set its gap. The melt's height is fixed by an assumed volume for each oxide, which the added thickness mostly repeats.", "note": "This is one small glass. Its step scatters from glass to glass by 0.6 to 1.2 V, depending on the layer, so only the mean of many is a prediction. A state's shares are as our DFT code divides it among the atoms, and another division would give other shares.", "caution": "Some of these results are doubtful; see the notes after them.", "zero_of_the_shifts": "The blank only adds HfO₂ to HfO₂, which should shift nothing, yet its vacuum step lies 0.26 ± 0.05 V from that of the stack with no layer, for an unknown cause. So the zero of these shifts is unsure by about that much, and those from the blank were mostly more negative than the measured ones.", "r2SCAN": {"vacuum_step_hafnia_less_silica_eV": -0.535, "slab_gap_eV": 2.126, "highest_filled_state_shares": {"O": 0.96, "Si": 0.0, "Hf": 0.04, "Hg": 0.0, "Dy": 0.0}, "lowest_empty_state_shares": {"O": 0.47, "Si": 0.01, "Hf": 0.02, "Hg": 0.5, "Dy": 0.01}, "threshold_shift_V": -0.695, "largest_force_left_eV_per_angstrom": 1.232, "dopants": {"Dy": {"effective_coordination_number": 5.86, "oxygen_bond_angstrom": 2.311, "share_of_its_oxygens_on_Si": 0.27, "share_of_its_oxygens_on_Hf": 0.68}, "Hg": {"effective_coordination_number": 2.19, "oxygen_bond_angstrom": 2.043, "share_of_its_oxygens_on_Si": 0.33, "share_of_its_oxygens_on_Hf": 0.56}}, "Si_O_Si_bridges": 45, "oxygens_on_one_Si": 6, "O_O_bonds": 0}, "structure_from_the_learned_potentials": {"cell_angstrom": [10.5, 10.5, 29.0], "elements": "O Si O O Si Si O O O O O Si O Si O Si O O Si O O O O Si Si O Si O Si O Si O O O Si Si O O Si O O O Si O Si O Si Si Si O O O Si Si O O O Si O O O O O O O Si O O O O O O O O O Hf Hf O O O O O O O O Hf O O O O O O O Hf O O O O O O Hf Hf O O O O Hf O Hf Hf O O O Hf Hf O O O O Hf O O O Hf O Hf O O O Hf Hf Hf O Hf O Hf O Hf Hf Hf Hf O O Hf O Hg O O Dy O O Dy O O O Hg O Dy Hg Hg Dy O", "tags": "100000110010011000101101101111001010101110010001001100001110001000001010212211122222122112221212211112211111122111121221112122222222221111221111111111111111111111", "positions_angstrom": [[8.326, 9.356, 9.54], [5.124, 1.172, 6.145], [5.323, 3.706, 8.483], [8.865, 1.651, 5.848], [7.66, 2.62, 6.367], [10.136, 1.412, 6.818], [0.538, 2.747, 13.947], [3.822, 0.584, 10.373], [8.237, 4.099, 6.115], [4.528, 6.225, 8.489], [1.703, 0.793, 12.776], [8.641, 9.618, 7.975], [7.549, 8.554, 5.124], [4.7, 10.235, 11.515], [2.696, 3.165, 12.242], [0.167, 6.698, 8.509], [8.772, 8.165, 7.273], [3.753, 8.69, 8.95], [2.938, 10.088, 9.372], [9.89, 0.076, 7.697], [9.663, 4.372, 10.028], [7.826, 3.201, 12.055], [0.75, 8.021, 7.713], [7.27, 9.982, 12.808], [1.867, 9.803, 12.016], [2.434, 0.303, 8.009], [7.058, 8.748, 10.358], [7.429, 8.568, 11.931], [2.136, 3.83, 10.861], [3.31, 4.283, 9.866], [5.025, 7.752, 8.534], [9.002, 6.321, 5.305], [6.427, 1.892, 10.203], [10.246, 2.674, 7.847], [2.011, 2.283, 13.448], [6.013, 2.256, 8.68], [9.955, 4.675, 15.547], [3.163, 4.462, 7.086], [10.167, 2.923, 9.477], [1.288, 5.128, 11.331], [5.794, 9.747, 10.425], [3.552, 1.296, 5.765], [1.809, 5.321, 6.784], [0.698, 9.056, 12.79], [9.44, 5.14, 6.333], [1.423, 5.681, 8.337], [2.34, 0.419, 6.399], [10.248, 5.544, 11.012], [8.935, 7.883, 5.665], [7.305, 10.165, 7.251], [1.68, 9.765, 10.374], [3.065, 2.19, 14.707], [4.047, 4.688, 8.478], [1.264, 8.144, 6.164], [5.156, 1.198, 7.783], [0.493, 4.634, 6.063], [6.34, 7.572, 9.514], [7.835, 1.963, 11.079], [9.128, 1.865, 10.085], [9.471, 5.82, 7.811], [0.996, 1.225, 5.994], [10.416, 8.448, 5.26], [9.458, 5.726, 12.406], [2.024, 6.709, 5.917], [6.22, 2.295, 5.655], [6.49, 9.203, 6.202], [7.465, 2.416, 7.971], [5.609, 8.139, 7.058], [10.286, 6.898, 10.065], [2.268, 9.375, 5.877], [1.171, 2.759, 10.088], [5.518, 10.246, 5.468], [4.427, 5.072, 23.826], [1.588, 7.17, 18.562], [6.911, 10.321, 22.059], [8.386, 3.321, 23.446], [6.438, 6.788, 19.141], [0.795, 0.992, 15.983], [1.328, 3.05, 17.633], [1.662, 3.318, 22.06], [4.429, 8.57, 23.823], [6.908, 3.322, 22.063], [9.634, 3.33, 21.858], [4.43, 1.571, 23.823], [8.143, 0.513, 19.578], [5.796, 5.072, 22.353], [4.387, 10.323, 21.866], [1.62, 10.289, 18.658], [6.936, 0.439, 16.996], [1.662, 6.818, 22.062], [1.987, 1.566, 23.873], [9.681, 1.573, 23.812], [10.491, 8.609, 20.252], [0.548, 5.068, 22.345], [8.075, 0.608, 11.957], [7.241, 8.572, 23.874], [1.986, 5.066, 23.875], [0.477, 1.681, 20.242], [5.942, 8.62, 20.264], [9.73, 9.772, 17.773], [4.859, 3.273, 19.601], [0.551, 8.567, 22.343], [4.383, 6.823, 21.868], [7.145, 8.457, 18.128], [5.786, 5.025, 20.209], [3.095, 1.989, 19.444], [6.469, 10.209, 18.935], [4.42, 10.325, 18.333], [3.144, 6.723, 19.764], [0.552, 1.567, 22.342], [7.242, 1.57, 23.873], [6.068, 8.214, 15.308], [4.518, 6.965, 18.498], [9.993, 10.49, 19.641], [10.381, 2.831, 16.174], [1.987, 8.569, 23.874], [9.897, 7.075, 17.521], [6.91, 6.821, 22.064], [1.664, 10.318, 22.057], [1.54, 3.32, 19.571], [5.597, 1.468, 20.238], [8.827, 1.949, 15.203], [9.68, 5.073, 23.819], [8.638, 5.562, 16.986], [9.682, 8.569, 23.814], [8.387, 6.819, 23.447], [4.382, 3.326, 21.868], [9.634, 6.822, 21.858], [7.24, 5.071, 23.876], [3.132, 3.317, 23.452], [8.388, 10.319, 23.444], [5.799, 1.57, 22.352], [9.637, 10.322, 21.858], [3.134, 10.317, 23.45], [8.394, 6.002, 19.229], [7.187, 2.432, 16.684], [2.911, 8.565, 20.444], [10.17, 6.749, 19.578], [3.134, 6.817, 23.452], [5.8, 8.571, 22.351], [3.339, 10.372, 19.949], [0.588, 5.072, 20.199], [5.51, 2.923, 17.756], [0.852, 8.725, 17.284], [8.102, 9.834, 14.156], [4.256, 3.99, 14.909], [8.791, 3.377, 17.483], [5.685, 0.006, 12.81], [2.658, 1.093, 17.06], [3.154, 4.574, 19.637], [2.481, 9.459, 16.277], [8.575, 4.021, 13.854], [8.232, 6.664, 15.336], [10.336, 8.808, 15.432], [6.699, 5.783, 17.38], [5.571, 6.118, 15.398], [6.886, 3.71, 15.19], [10.25, 0.218, 14.225], [9.966, 7.272, 13.897], [4.32, 8.844, 15.909], [8.067, 8.878, 16.226], [3.466, 9.386, 12.217]]}, "structure_after_r2SCAN": {"cell_angstrom": [10.5, 10.5, 29.0], "elements": "O Si O O Si Si O O O O O Si O Si O Si O O Si O O O O Si Si O Si O Si O Si O O O Si Si O O Si O O O Si O Si O Si Si Si O O O Si Si O O O Si O O O O O O O Si O O O O O O O O O Hf Hf O O O O O O O O Hf O O O O O O O Hf O O O O O O Hf Hf O O O O Hf O Hf Hf O O O Hf Hf O O O O Hf O O O Hf O Hf O O O Hf Hf Hf O Hf O Hf O Hf Hf Hf Hf O O Hf O Hg O O Dy O O Dy O O O Hg O Dy Hg Hg Dy O", "tags": "100000110010011000101101101111001010101110010001001100001110001000001010212211122222122112221212211112211111122111121221112122222222221111221111111111111111111111", "positions_angstrom": [[8.33, 9.367, 9.541], [5.124, 1.172, 6.145], [5.323, 3.706, 8.483], [8.865, 1.651, 5.848], [7.66, 2.62, 6.367], [10.136, 1.412, 6.818], [0.384, 2.654, 13.758], [3.785, 0.589, 10.35], [8.237, 4.099, 6.115], [4.528, 6.225, 8.489], [1.656, 0.717, 12.641], [8.641, 9.618, 7.975], [7.549, 8.554, 5.124], [4.662, 10.214, 11.449], [2.648, 3.118, 12.214], [0.167, 6.698, 8.509], [8.772, 8.165, 7.273], [3.753, 8.69, 8.95], [2.929, 10.073, 9.342], [9.89, 0.076, 7.697], [9.648, 4.335, 9.978], [7.786, 3.232, 12.006], [0.75, 8.021, 7.713], [7.172, 9.962, 12.773], [1.849, 9.726, 11.916], [2.434, 0.303, 8.009], [7.043, 8.76, 10.318], [7.378, 8.57, 11.888], [2.13, 3.806, 10.828], [3.315, 4.271, 9.864], [5.025, 7.752, 8.534], [9.002, 6.321, 5.305], [6.432, 1.873, 10.197], [10.246, 2.674, 7.847], [1.851, 2.2, 13.309], [6.013, 2.256, 8.68], [9.884, 4.487, 15.441], [3.163, 4.462, 7.086], [10.159, 2.877, 9.469], [1.279, 5.107, 11.298], [5.789, 9.775, 10.371], [3.552, 1.296, 5.765], [1.809, 5.321, 6.784], [0.688, 8.957, 12.655], [9.44, 5.14, 6.333], [1.423, 5.681, 8.337], [2.34, 0.419, 6.399], [10.246, 5.493, 10.94], [8.935, 7.883, 5.665], [7.305, 10.165, 7.251], [1.654, 9.719, 10.29], [2.836, 2.115, 14.638], [4.047, 4.688, 8.478], [1.264, 8.144, 6.164], [5.156, 1.198, 7.783], [0.493, 4.634, 6.063], [6.338, 7.568, 9.503], [7.831, 1.956, 11.083], [9.136, 1.82, 10.11], [9.471, 5.82, 7.811], [0.996, 1.225, 5.994], [10.416, 8.448, 5.26], [9.426, 5.663, 12.323], [2.024, 6.709, 5.917], [6.22, 2.295, 5.655], [6.49, 9.203, 6.202], [7.465, 2.416, 7.971], [5.609, 8.139, 7.058], [10.273, 6.882, 10.062], [2.268, 9.375, 5.877], [1.169, 2.733, 10.068], [5.518, 10.246, 5.468], [4.25, 4.684, 23.501], [1.407, 6.776, 18.244], [6.734, 9.932, 21.733], [8.209, 2.933, 23.12], [6.238, 6.407, 19.019], [0.632, 0.752, 15.654], [1.165, 2.697, 17.384], [1.485, 2.93, 21.734], [4.252, 8.182, 23.498], [6.732, 2.934, 21.738], [9.457, 2.941, 21.533], [4.253, 1.182, 23.498], [7.902, 0.184, 19.201], [5.62, 4.684, 22.028], [4.21, 9.935, 21.541], [1.418, 9.919, 18.366], [6.833, 0.026, 16.692], [1.485, 6.429, 21.737], [1.81, 1.178, 23.548], [9.504, 1.185, 23.486], [10.308, 8.265, 19.891], [0.371, 4.68, 22.02], [8.036, 0.612, 12.006], [7.064, 8.184, 23.549], [1.809, 4.677, 23.55], [0.284, 1.297, 19.91], [5.792, 8.238, 19.948], [9.538, 9.448, 17.43], [4.677, 2.853, 19.294], [0.374, 8.179, 22.017], [4.206, 6.435, 21.542], [6.798, 7.983, 17.718], [5.611, 4.602, 19.9], [2.906, 1.594, 19.131], [6.233, 9.794, 18.617], [4.213, 9.936, 18.029], [2.944, 6.305, 19.467], [0.375, 1.179, 22.016], [7.065, 1.182, 23.548], [5.713, 7.879, 14.7], [4.367, 6.523, 18.24], [9.743, 10.151, 19.333], [10.257, 2.592, 15.916], [1.81, 8.181, 23.548], [9.66, 6.81, 17.264], [6.734, 6.432, 21.738], [1.487, 9.93, 21.731], [1.356, 2.948, 19.323], [5.407, 1.051, 19.895], [8.602, 1.86, 14.983], [9.503, 4.685, 23.494], [8.483, 5.214, 16.862], [9.505, 8.181, 23.489], [8.21, 6.431, 23.121], [4.205, 2.938, 21.543], [9.457, 6.434, 21.532], [7.063, 4.682, 23.551], [2.955, 2.929, 23.127], [8.211, 9.931, 23.118], [5.622, 1.182, 22.026], [9.46, 9.933, 21.532], [2.957, 9.929, 23.124], [8.197, 5.695, 18.972], [7.13, 1.988, 16.533], [2.723, 8.16, 20.122], [10.0, 6.406, 19.323], [2.957, 6.429, 23.127], [5.623, 8.183, 22.026], [3.142, 9.967, 19.681], [0.43, 4.71, 19.87], [5.308, 2.423, 17.408], [0.704, 8.379, 17.067], [7.942, 9.719, 14.131], [4.7, 2.907, 14.65], [8.656, 3.063, 17.304], [5.608, 0.034, 12.757], [2.461, 0.772, 16.888], [2.993, 4.171, 19.329], [2.232, 9.178, 15.97], [8.363, 4.172, 13.807], [7.925, 6.111, 15.13], [10.178, 8.479, 15.154], [6.462, 5.117, 17.287], [5.508, 6.053, 15.754], [6.606, 3.46, 15.032], [10.085, -0.012, 13.973], [10.004, 7.076, 13.706], [3.975, 8.54, 15.322], [7.948, 8.495, 16.001], [3.451, 9.316, 12.121]]}, "notes_on_the_results": {"known_limit": "Where our DFT code holds a lanthanide's 4f shell in the core, it uses pslibrary's PAW files with an added f projector. That projector was set by agreement with VASP, so a repeat in VASP isn't wholly independent. "}, "run_times": ["melt and quench of 2 cells with the learned potential PET-MAD, 64 runs (162 atoms): 2,277 to 5,205 s each on 4 vCPUs (AMD EPYC, Intel Xeon).", "r²SCAN relaxation in our DFT code, 122 runs (162 atoms): 187 to 1,549 s each on 16 vCPUs (AMD EPYC, Intel Xeon).", "HSE06 single point in our DFT code, 3 runs (162 atoms): 560 to 1,473 s each on 16 vCPUs (AMD EPYC, Intel Xeon)."]}